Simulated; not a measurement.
{"formula": "Cs2NdNpO6", "space_group": "Fm-3m", "property": "band gap", "method": {"name": "HSE06, without phonons or spin–orbit coupling, but for the values that name the coupling", "program": "our DFT code", "known_error": "In our three tests on gaps that end in an empty f level, HSE06 without spin–orbit coupling lay 0 to 1.1 eV above the measured optical gap."}, "notes": ["Real 4f levels can lie within the gap, and absorb light below it.", "The remaining notes are on the crystal's structure and ground state.", "Nd is calculated as trivalent, with its 4f electrons held in the core, so their moment and levels are left out. Its PAW file is pslibrary's, regenerated with an added f projector that was set by agreement with VASP.", "The ground state's values with spin–orbit coupling are our DFT code's without it, plus the changes that VASP finds in r²SCAN, since our DFT code can't add it with our PAW files that hold 4f electrons in the core."], "caution": "The crystal's structure or ground state is in some doubt; see the notes after the results.", "values": {"band_gap_eV": 3.03, "gap_type": "direct", "valence_top_at": "Γ", "conduction_bottom_at": "Γ", "least_direct_gap_eV": 3.03, "band_gap_with_spin_orbit_eV": 2.54, "least_direct_gap_with_spin_orbit_eV": 2.57}, "structure": {"cell": {"a": 8.896}, "sites": [["Cs", "8c", 0.25, 0.25, 0.25], ["Nd", "4a", 0, 0, 0], ["Np", "4b", 0.5, 0.5, 0.5], ["O", "24e", 0.2715, 0, 0]], "relaxed_in": "r²SCAN", "starting_structure": "a calculated one from the Alexandria database"}, "ground_state": {"method": "r²SCAN", "program": "our DFT code", "energy_above_hull_meV_per_atom": 54, "band_gap_eV": 1.35, "band_gap_with_spin_orbit_eV": 0.87, "magnetic_order_without_4f_moments": "none"}, "notes_on_the_results": {"notes": ["The gap with spin–orbit coupling is HSE06's, less the 0.49 eV that the coupling takes from the gap in VASP's r²SCAN on this structure. That is only an estimate, and may be too wide, since VASP's band edges weren't searched for. The least direct gap with it is estimated in the same way. The coupling can't be added in our DFT code, since our PAW files with 4f electrons in the core are only scalar-relativistic.", "The remaining notes are on the crystal's structure and ground state.", "The ground state's band edges weren't searched for again with spin–orbit coupling, so its gap with that may be too wide."]}, "run_times": {"this_property": ["Our DFT code, HSE06 single point with band energies (10 atoms, 5×5×5 k-mesh, bands at 4 k-points): 1.8 min on 16 vCPUs (Intel Xeon)."]}}